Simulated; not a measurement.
{"formula": "Li3LaAs2", "space_group": "P-3m1", "property": "lattice thermal conductivity", "of": {"temperature_K": 600}, "method": {"name": "the phonons' Boltzmann equation with three-phonon, four-phonon and isotope scattering, and wave-like tunnelling between branches, on forces from r²SCAN", "program": "The DFT code, phono3py 4.13 and FourPhonon 1.3, with our own scripts for the force constants", "known_error": "In our test of r²SCAN near 300 K on 7 crystals with such strongly damped phonons, it was typically a factor of 1.4 from the measured value, and mostly too low."}, "notes": ["The crystal is taken as perfectly ordered, and any mixing of its elements on one kind of site, as in a solid solution, would usually lower the conductivity, and greatly if their masses differ widely.", "The conductivity is a mean over directions, for the perfect lattice as it is at 0 K, whether or not that survives to this temperature.", "The force constants were fitted to the forces in 124 randomly displaced supercells, with Born charges found by perturbation theory with r²SCAN.", "The strongest bonds set the cubic forces' share, which says little of a loosely held atom.", "The carriers' medians are weighted by the heat that each mode carries, and that of the free path needn't be the product of the other two. These medians follow whichever modes still carry the heat, so more scattering can raise them.", "Branches are counted from the lowest at each wavevector.", "The phonons' mesh has 2,025 wavevectors, and a listed mode's share of the heat is that of all its equivalent wavevectors together. The modes nearest Γ also stand for the longer waves that the mesh misses, so their shares, and those of the lowest frequencies, depend on the mesh. The four-phonon rates are sampled at random, so the lifetime and share of a mode that is scattered mostly that way can be far off.", "Tunnelling between branches is in the conductivity, and is left out of the shares of the heat and of the medians.", "Wavevectors q are in the reciprocal axes of the conventional cell."], "caution": "Some of these results are doubtful; see the notes after them.", "values": {"conductivity_W_per_m_K": 1.6, "conductivity_by_axis_W_per_m_K": {"a": 1.7, "b": 1.7, "c": 1.5}, "isotopically_pure_conductivity_W_per_m_K": 1.6, "conductivity_in_100_nm_grains_W_per_m_K": 1.4, "conductivity_by_axis_within_one_100_nm_grain_W_per_m_K": {"a": 1.5, "b": 1.5, "c": 1.2}, "frequency_below_which_heat_is_carried_in_100_nm_grains_cm-1": {"50%": 61, "90%": 134}, "percent_of_heat_by_the_lowest_three_branches_in_100_nm_grains": 82, "lattice_thermal_diffusivity_mm2_per_s": 0.78, "isochoric_heat_capacity_MJ_per_m3_K": 2.09, "heat_carriers": {"median_free_path_nm": 9.9, "median_speed_km_per_s": 2.7, "median_lifetime_ps": 3.9, "percent_of_heat_capacity_that_carries_half_the_heat": 1.1}, "frequency_below_which_heat_is_carried_cm-1": {"50%": 56, "90%": 124}, "percent_of_heat_by_frequency_cm-1": {"0 to 20": 7, "20 to 40": 26, "40 to 60": 24, "60 to 80": 17, "80 to 100": 11, "100 to 120": 5, "120 to 140": 3, "140 to 160": 3, "over 160": 4}, "percent_of_heat_by_branch": {"1": 28, "2": 30, "3": 27, "4": 3, "5": 2, "6": 1, "7 to 18": 9}, "modes_that_carry_the_most_heat": [{"branch": 3, "at": "q = (0, 0, 1/9)", "equivalent_wavevectors": 2, "frequency_cm-1": 27, "speed_km_per_s": 5.0, "lifetime_ps": 34, "percent_of_heat": 3.8}, {"branch": 3, "at": "q = (1/15, 0, 0)", "equivalent_wavevectors": 6, "frequency_cm-1": 30, "speed_km_per_s": 5.1, "lifetime_ps": 9.9, "percent_of_heat": 3.6}, {"branch": 2, "at": "q = (0, 1/15, 1/9)", "equivalent_wavevectors": 6, "frequency_cm-1": 24, "speed_km_per_s": 3.3, "lifetime_ps": 26, "percent_of_heat": 3.2}, {"branch": 1, "at": "q = (1/15, 0, 1/9)", "equivalent_wavevectors": 6, "frequency_cm-1": 26, "speed_km_per_s": 3.5, "lifetime_ps": 16, "percent_of_heat": 2.4}, {"branch": 1, "at": "q = (1/15, 0, 0)", "equivalent_wavevectors": 6, "frequency_cm-1": 17, "speed_km_per_s": 3.0, "lifetime_ps": 17, "percent_of_heat": 2.2}, {"branch": 3, "at": "q = (1/15, 0, 1/9)", "equivalent_wavevectors": 6, "frequency_cm-1": 35, "speed_km_per_s": 4.5, "lifetime_ps": 9.4, "percent_of_heat": 2.2}, {"branch": 2, "at": "q = (1/15, 0, 0)", "equivalent_wavevectors": 6, "frequency_cm-1": 19, "speed_km_per_s": 3.4, "lifetime_ps": 14, "percent_of_heat": 2.2}, {"branch": 1, "at": "q = (1/15, 1/15, 1/9)", "equivalent_wavevectors": 12, "frequency_cm-1": 31, "speed_km_per_s": 3.3, "lifetime_ps": 7.1, "percent_of_heat": 1.5}], "heat_capacity_weighted_anharmonic_linewidth_percent_of_frequency": 7.8, "that_linewidth_without_four_phonon_scattering_percent": 4.3, "cubic_forces_at_classical_thermal_displacements_percent_of_harmonic": 26, "four_phonon_percent_of_heat_carrying_phonons_scattering": 23, "tunnelling_percent_of_conductivity": 15}, "structure": {"cell": {"a": 4.348, "c": 7.061}, "sites": [["Li", "1a", 0, 0, 0], ["Li", "2d", "1/3", "2/3", 0.1385], ["La", "1b", 0, 0, 0.5], ["As", "2d", "1/3", "2/3", 0.7608]], "relaxed_in": "r²SCAN", "starting_structure": "a calculated one from the Materials Project"}, "ground_state": {"method": "r²SCAN", "program": "dft", "energy_above_hull_meV_per_atom": 0, "magnetic_order": "none"}, "notes_on_the_results": {"notes": ["The conductivity would be 34% higher without four-phonon scattering, and 1% higher in the relaxation-time approximation.", "Our own correction for the longest sound waves, which phono3py's mesh samples poorly, gives 9% of the conductivity.", "The grains' walls are taken to scatter every phonon. The conductivity in grains includes 0.25 W/(m K) of tunnelling, which was calculated again with the walls' scattering added to the modes' widths. The values by axis within one grain include tunnelling.", "Tunnelling isn't calculated again for the mean values without four-phonon scattering and with one isotope of each element, but is held at 0.25 W/(m K).", "By the fitted force constants, the lowest optical mode at Γ is 104 cm⁻¹, moving the atoms mostly perpendicular to c, with 55% of its kinetic energy on La and 40% on As; and the lowest mode of the waves that double the cell, at A, is 52 cm⁻¹, moving the atoms mostly perpendicular to c, with 66% of its kinetic energy on La and 33% on As. A mode can be low because its atoms are heavy, so these shares needn't show which atom is held most loosely.", "At 600 K its phonons are strongly damped. Heat then also shifts their frequencies, which is left out, and can change the value by a third or more.", "A separate calculation of its harmonic spectrum, by frozen waves, found no imaginary mode at its own wavevectors.", "The remaining notes are on the crystal's structure and ground state.", "At its size, the gap in r²SCAN is typically 20 to 40% too narrow, by our tests, and can be under half the real one."]}, "run_times": {"this_property": ["Drawing of randomly displaced supercells: 1 s on 4 vCPUs (AMD EPYC).", "r²SCAN single point, 122 runs: from 10 s (18 atoms, 16 k-points) to 26 s (24 atoms, 24 k-points) on 4 vCPUs (AMD EPYC), summing to 32 min.", "r²SCAN single point, 6 runs: from 8 s (18 atoms, 54 k-points) to 17 s (30 atoms, 48 k-points) on 16 vCPUs (AMD EPYC), summing to 66 s.", "r²SCAN DFPT permittivity and Born charges with their ground state (6 atoms, 240 k-points, 756-point k-mesh for the density and further k-points of its own for the field's response): 28 s on 16 vCPUs (AMD EPYC).", "phono3py and FourPhonon, phonon Boltzmann transport with three-phonon scattering and randomly sampled four-phonon processes, after a fit of force constants to given forces (6 atoms, 2,025 three-phonon q-points): 3.0 min on 16 vCPUs (AMD EPYC).", "Together these used 3.4 vCPU-hours."]}}